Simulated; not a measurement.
{"material": "amorphous Ti₆₄Hf₁₄Nb₁₃Si₉ oxide", "family": "optical oxide films and glasses", "design": {"base": "Ti", "second": "Nb", "second_percent": 13, "third": "Si", "third_percent": 9, "fourth": "Hf", "fourth_percent": 14}, "nominal_atomic_percent": {"Hf": 4.57, "Nb": 4.24, "O": 67.37, "Si": 2.94, "Ti": 20.88}, "method": "One cell of this glass, which learned potentials quenched from the melt and DFT then relaxed. One cell's values scatter about the glass's. Springs kept the hot anions from pairing. So fast a quench leaves more disorder than a real glass has, and the composition may really crystallise or unmix. VASP then calculated the cells in r²SCAN+rVV10 at one k-point, without spin. A cell counts as relaxed if no force is over 0.15 eV/Å. A learned potential proposes how the ions follow a strain or a field, and directions in which it slides are pinned. That can leave one cell's modulus a fifth too high. The moduli are Voigt's averages, an upper bound. Neighbours are counted within 1.32 times the cation's usual distance to its three nearest anions, and their means are over the cations. The mean bond length averages each kind of bond's median. The formation energy is from the elements' crystals and molecules, whose runs had their own cutoff and k-meshes, with no correction. The electrons' responses are plain r²SCAN's. The spectrum is of independent electrons on a finer mesh, with the empty bands raised by HSE06's shift. Tauc's line is fitted where α is 30,000 to 200,000 per cm, and no gap is given where it ends well below the cells' lowest transitions. The index is at 633 nm, from ε∞ in a finite field, with that spectrum's dispersion.", "check_against_measurements": {"summary": "Against measurements on dense films and bulk glasses of oxides and oxynitrides, this method's mean error, and its root-mean-square error in a change, were: density 1% low and 5% (45 cases); Young's modulus 18% low and 21% (29 cases); index 1% high and 3% (34 cases); dielectric constant κ 3% low and 37% (76 cases); Tauc gap 13% low and 23% (31 cases, and 1 with no value). Over amorphous materials of all sorts, they were 1% high and 2% for 50 bond lengths, and 1% high and 13% for 53 coordination numbers. No formation energy or thermal conductivity was compared.", "properties": {"density": {"bar": "met", "least_change_taken_as_resolved": "12%"}, "Young's modulus": {"bar": "missed, with an error in a change of 21% (23% among films), against a bar of 11% and 64% for predicting no change", "least_change_taken_as_resolved": "26%"}, "refractive index": {"bar": "missed, with an error in a change of 4.1% among films, against a bar of 3.5% and 19% for predicting no change", "least_change_taken_as_resolved": "7%"}, "dielectric constant κ": {"bar": "missed, with an error in a change of 37% (45% among films), against a bar of 15% and 90% for predicting no change", "least_change_taken_as_resolved": "57%"}, "Tauc gap": {"bar": "missed, with an error in a change of 23%, against a bar of 9% and 39% for predicting no change", "least_change_taken_as_resolved": "26%"}, "mean bond length": {"bar": "missed, with an error in a change of 2.7% among films, against a bar of 2% and 22% for predicting no change", "least_change_taken_as_resolved": "4%"}, "mean coordination number": {"bar": "missed, with an error in a change of 13% (15% among films), against a bar of 10% and 69% for predicting no change", "least_change_taken_as_resolved": "17%"}}}, "atoms_in_the_cell": {"Hf": 5, "Nb": 4, "O": 68, "Si": 3, "Ti": 21}, "density_g_per_cm3": 4.66, "youngs_modulus_gpa": 116.727, "mean_coordination": 5.606, "mean_bond_length_angstrom": 1.957, "formation_energy_ev_per_atom": -3.272, "static_dielectric_constant": 21.968, "refractive_index": 2.231, "tauc_gap_ev": 4.245, "bulk_modulus_gpa": 93.38, "shear_modulus_gpa": 45.185, "electronic_dielectric_constant": 4.726, "hse06_gap_between_levels_at_gamma_ev": 4.202, "failures": [], "structure_from_the_learned_potential": {"cubic_cell_side_angstrom": 10.696, "positions_angstrom": {"Hf": [[1.283, 5.996, 1.362], [1.147, 1.497, 1.518], [2.351, 9.222, 1.645], [6.418, 5.852, 8.335], [3.542, 1.56, 7.421]], "Nb": [[9.618, 3.552, 6.664], [7.918, 0.692, 10.254], [1.333, 7.483, 8.714], [10.14, 10.626, 6.101]], "O": [[6.103, 0.997, 0.373], [3.099, 8.335, 9.156], [3.154, 2.286, 1.308], [10.205, 5.083, 10.682], [5.478, 8.036, 4.377], [6.431, 3.845, 8.363], [5.835, 9.163, 9.697], [1.867, 8.27, 6.987], [2.8, 3.412, 8.133], [1.981, 5.793, 8.164], [3.764, 3.526, 3.8], [7.991, 2.543, 6.722], [10.412, 2.05, 5.657], [2.181, 0.107, 8.115], [6.718, 10.252, 3.305], [5.0, 8.231, 7.242], [1.147, 7.37, 10.598], [1.022, 10.334, 5.203], [3.26, 7.217, 1.367], [4.872, 3.965, 10.55], [4.954, 6.488, 9.418], [1.21, 2.224, 10.139], [7.756, 4.811, 1.726], [9.483, 8.946, 6.617], [8.958, 0.392, 4.679], [1.307, 10.47, 0.381], [7.459, 7.617, 7.805], [2.541, 2.014, 5.699], [8.037, 2.754, 10.475], [4.44, 0.95, 3.722], [9.771, 1.117, 10.191], [9.959, 6.405, 2.17], [3.958, 9.114, 3.019], [6.533, 9.729, 6.029], [4.682, 10.558, 8.074], [10.24, 0.612, 2.512], [7.946, 7.275, 5.114], [3.859, 1.662, 9.514], [3.919, 9.77, 0.448], [6.724, 1.123, 8.525], [9.257, 8.779, 3.141], [6.014, 3.136, 2.012], [1.101, 7.944, 2.633], [7.41, 5.445, 10.111], [10.548, 7.021, 4.75], [3.681, 10.274, 5.732], [5.797, 7.563, 1.264], [8.188, 10.261, 0.979], [6.435, 3.767, 4.588], [2.221, 4.656, 0.273], [1.649, 5.132, 3.225], [0.112, 9.196, 9.078], [10.206, 6.975, 8.033], [8.875, 5.273, 6.585], [1.171, 2.426, 3.532], [10.085, 3.506, 8.408], [8.161, 1.918, 2.898], [3.271, 4.8, 5.898], [2.126, 0.15, 2.798], [10.329, 0.71, 7.778], [5.807, 5.872, 6.325], [5.268, 2.235, 6.676], [9.234, 3.77, 4.195], [4.89, 5.788, 3.516], [0.932, 4.29, 6.164], [10.427, 2.986, 1.426], [8.122, 9.958, 8.848], [8.809, 7.644, 10.45]], "Si": [[2.23, 4.585, 7.141], [10.332, 7.596, 3.247], [6.603, 2.453, 7.552]], "Ti": [[8.83, 6.009, 0.621], [1.964, 3.882, 4.407], [6.673, 3.905, 0.3], [10.164, 3.077, 10.358], [3.388, 9.121, 7.416], [8.568, 10.429, 2.807], [9.901, 2.033, 3.841], [6.374, 7.682, 5.863], [4.699, 7.4, 2.641], [0.741, 0.283, 9.238], [4.68, 7.92, 10.465], [4.988, 4.753, 4.934], [2.55, 0.55, 4.621], [9.118, 8.335, 8.842], [3.201, 3.343, 10.256], [4.844, 0.204, 10.08], [9.407, 7.031, 6.139], [4.476, 2.381, 2.58], [6.384, 9.689, 7.864], [5.307, 9.995, 4.259], [7.644, 3.6, 3.223]]}}, "structure_relaxed_by_dft": {"cubic_cell_side_angstrom": 10.704, "positions_angstrom": {"Hf": [[0.829, 5.358, 1.253], [1.089, 1.501, 1.456], [2.414, 9.283, 1.721], [6.327, 5.856, 8.414], [3.569, 1.483, 7.347]], "Nb": [[9.632, 3.57, 6.571], [8.032, 0.738, 10.184], [1.364, 7.423, 8.88], [10.192, 10.608, 6.156]], "O": [[6.248, 1.415, 0.183], [3.06, 8.4, 9.318], [3.098, 2.288, 1.269], [9.899, 5.051, 10.542], [5.541, 8.109, 4.447], [6.364, 3.854, 8.234], [5.942, 9.338, 9.808], [1.985, 8.184, 7.036], [2.798, 3.353, 8.04], [1.987, 5.76, 8.158], [3.706, 3.568, 3.784], [8.021, 2.58, 6.676], [10.447, 1.976, 5.709], [2.196, 0.053, 8.097], [6.711, 10.316, 3.352], [5.073, 8.234, 7.377], [1.098, 6.947, 10.64], [1.05, 10.259, 5.262], [3.485, 7.513, 1.316], [4.881, 3.854, 10.516], [4.965, 6.589, 9.58], [1.289, 2.156, 10.022], [7.714, 4.657, 1.759], [9.516, 8.935, 6.675], [9.025, 0.31, 4.68], [1.393, 10.459, 0.381], [7.472, 7.555, 7.887], [2.516, 1.963, 5.628], [8.223, 2.785, 10.304], [4.439, 0.966, 3.795], [9.918, 1.127, 10.405], [9.84, 6.404, 2.105], [3.924, 9.188, 3.202], [6.549, 9.762, 6.091], [4.728, 10.565, 8.144], [10.185, 0.708, 2.456], [7.972, 7.304, 5.201], [3.901, 1.645, 9.43], [4.051, 10.002, 0.58], [6.841, 1.115, 8.428], [9.156, 8.778, 3.027], [5.935, 3.066, 2.118], [1.008, 8.165, 2.555], [7.224, 5.302, 10.175], [10.533, 7.086, 4.636], [3.728, 10.324, 5.852], [5.959, 7.698, 1.372], [8.083, 10.383, 0.963], [6.398, 3.833, 4.639], [2.281, 4.647, 0.11], [1.54, 5.111, 3.152], [0.164, 9.11, 9.183], [10.256, 6.967, 8.042], [8.969, 5.295, 6.554], [1.024, 2.497, 3.492], [10.218, 3.488, 8.335], [8.142, 1.919, 2.945], [3.246, 4.819, 5.871], [2.123, 0.276, 2.806], [10.326, 0.66, 7.874], [5.753, 5.92, 6.344], [5.289, 2.141, 6.6], [9.227, 3.724, 4.303], [4.84, 5.867, 3.514], [0.924, 4.281, 6.106], [0.135, 3.357, 1.232], [8.218, 9.956, 8.851], [8.698, 7.608, 10.441]], "Si": [[2.214, 4.573, 7.113], [10.303, 7.636, 3.108], [6.608, 2.453, 7.473]], "Ti": [[8.561, 5.989, 0.589], [1.911, 3.887, 4.36], [6.563, 3.594, 0.349], [10.147, 3.1, 10.151], [3.397, 9.079, 7.53], [8.498, 10.437, 2.799], [9.879, 1.97, 3.902], [6.396, 7.697, 5.959], [4.785, 7.519, 2.708], [0.816, 0.24, 9.27], [4.77, 8.03, 10.623], [4.944, 4.835, 4.942], [2.573, 0.467, 4.634], [9.143, 8.279, 8.846], [3.124, 3.26, 10.158], [4.937, 0.303, 10.113], [9.503, 7.058, 6.104], [4.361, 2.361, 2.611], [6.432, 9.738, 7.936], [5.338, 10.047, 4.39], [7.612, 3.595, 3.299]]}}, "run_times": ["melt and quench on the learned potential PET-MAD-S 1.6 (with VASP's single points, to correct its pressure), 6 runs (98 to 101 atoms): 6,275 to 7,151 s each on 4 vCPUs (AMD EPYC).", "r²SCAN+rVV10 relaxation in VASP, 6 runs (98 to 101 atoms): 391 to 2,294 s each on 16 vCPUs (AMD EPYC, Intel Xeon).", "r²SCAN response to a field in VASP, 4 runs (98 to 101 atoms): 1,333 to 2,339 s each on 16 vCPUs (AMD EPYC, Intel Xeon).", "r²SCAN+rVV10 force constants in VASP, 4 runs (98 to 101 atoms): 576 to 2,647 s each on 16 vCPUs (AMD EPYC, Intel Xeon).", "r²SCAN+rVV10 elastic constants in VASP, 6 runs (98 to 101 atoms): 1,126 to 2,104 s each on 16 vCPUs (AMD EPYC, Intel Xeon).", "HSE06 levels in VASP, 4 runs (98 to 101 atoms): 230 to 402 s each on 16 vCPUs (AMD EPYC, Intel Xeon).", "r²SCAN optical spectrum in VASP, 4 runs (98 to 101 atoms): 640 to 1,251 s each on 16 vCPUs (AMD EPYC, Intel Xeon)."]}